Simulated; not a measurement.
{"conductor": "Ru (hcp)", "boundary": "(10-11)[1-210] symmetric tilt boundary", "disorientation_deg": 58, "guest": "Sc", "series": ["The resistance that guests add to the (10-11)[1-210] symmetric tilt boundary of Ru (hcp)", "The resistance that Sc adds to conductors' grain boundaries"], "method": "Landauer transmission at zero bias between two semi-infinite perfect crystals, from plane-wave PAW DFT in our DFT code, in r²SCAN, PBEsol and LAK (the meta-GGA of Lebeda, Aschebrock and Kümmel), all on one structure. The junction's potential comes from a slab of 46 atoms, with about 15 Å or more of each crystal, k-points that span 38 Å or more, a Gaussian smearing of 0.1 eV and no search for lower electronic states. Each crystal's potential comes from a bulk run of its own. The plane waves fade out smoothly around 450 eV in r²SCAN, 360 eV in PBEsol and 570 eV in LAK. The conductance per area, G, is averaged over the electrons' energies at 300 K, with the atoms at rest, and is summed over 1,589 inequivalent k-points in r²SCAN, which the program refined. With G₁ and G₂ the perfect crystals' ballistic conductances, the specific resistance is 1/G − (1/G₁ + 1/G₂)/2, a formula that takes the arriving electrons' directions to be randomised. 1 fΩ m² is 10⁻¹⁵ Ω m². Those sizes and methods are of the cell with 7.6 guests per nm². The clean boundary has the same cutoffs, in its own repeat.", "structure_found_by": "The clean boundary is flat, ordered and at 0 K. 1,969 trials on interatomic potentials, ranked by the learned potential PET-MAD, proposed its forms. r²SCAN relaxed the best in a periodic bicrystal, whose boundaries are about 14 Å apart, and this is the lowest that ended soundly, or the simplest that ties with it. It was then set between two perfect crystals at r²SCAN's lattice, which were held at the offset of that bicrystal's grains, and r²SCAN relaxed the 19 Å between them again, in a slab with about 7 Å or more of each. At 1.52 guests per nm², a learned potential proposed the guest's sites, r²SCAN relaxed 4 of them, and the lowest sound one was taken. Each denser cell starts from that site in a smaller repeat, with no new search, so it needn't be the lowest form at its coverage, and whether it would form wasn't calculated. Every cell was relaxed as a bicrystal with guests at one of its two boundaries, whose grains could part and slide, and then between perfect crystals as the clean one was. The guests are an ordered array, and not a random one. The dilute guest had no moment over 0.1 μB, so no cell has spin.", "tests": "On 15 ordered grain boundaries in 11 conductors, 25 Å of each crystal in the slab changed the resistance by at most 0.5%. Relaxing a region about 10 Å thicker around each of those boundaries changed its resistance by at most 2%. As a second code, SIESTA with TBtrans repeated 200 of our smaller ordered boundaries in PBEsol, on the same structures and by the same formula. Of those, 95 had a guest, and 183 were drawn at random. It gave no result on 2 more. Our DFT code's whole resistance differed from SIESTA's by a median 1.3%, and by at most 20%. In seven null tests, in which the guest was the host's own atom in a shaken supercell, the resistance came within 1.5% of the clean boundary's, and our margin for a real change is twice that. Without the refined run, what the guests add in the main method moved by a median 0.2% of the clean boundary's resistance, and by at most 3%, in 51 cells of 19 cases. A null test at copper's coherent twin was then 3.6% off, so without that run the margin is 7% at a boundary that reflects under a tenth.", "lab_check": "We found no usable measurement of what a known amount of an impurity adds to a boundary's resistance. On elemental metals' clean boundaries this method missed its lab check, as in earlier studies, since real polycrystals resisted up to several times as much.", "the_dilute_site": {"about": "In r²SCAN, PBEsol and RPBE, on r²SCAN's structures, scaled to each method's lattice, at a fixed length and at 0 K. A negative energy favours the boundary over the guest's lowest site in the bulk. In 20 tests, twice the area moved such an energy by about 0.04 eV on average (3 to 6% of the mean size), and by 0.2 eV at most. The lab check above isn't of these energies.", "sort": "in place of Ru", "distance_from_the_boundary's_plane_A": 0.0, "segregation_energy_eV": {"r²SCAN": -0.47, "PBEsol": -0.49, "RPBE": -0.46}}, "by_coverage": [{"guests_per_nm2": 1.52, "guests'_spacing_along_their_rows_and_between_those_A": [8.3, 7.9], "doubts": ["Some of these results are doubtful; see the notes after them."], "results": {"r²SCAN": {"specific_resistance_fOhm_m2": 0.437, "conductance_per_fOhm_m2": 0.95, "perfect_crystal's_ballistic_conductance_per_fOhm_m2": 1.62, "percent_of_channels_reflected": 41.5, "program's_estimate_of_the_k_sum's_error_in_the_conductance_percent": 0.9}, "PBEsol": {"specific_resistance_fOhm_m2": 0.436, "conductance_per_fOhm_m2": 0.948, "perfect_crystal's_ballistic_conductance_per_fOhm_m2": 1.62, "percent_of_channels_reflected": 41.4, "program's_estimate_of_the_k_sum's_error_in_the_conductance_percent": 0.9}, "LAK": {"specific_resistance_fOhm_m2": 0.441, "conductance_per_fOhm_m2": 0.9478, "perfect_crystal's_ballistic_conductance_per_fOhm_m2": 1.63, "percent_of_channels_reflected": 41.8, "program's_estimate_of_the_k_sum's_error_in_the_conductance_percent": 0.8}}, "clean_boundary's_specific_resistance_fOhm_m2": {"r²SCAN": 0.284, "PBEsol": 0.284, "LAK": 0.288}, "added_resistance_fOhm_m2": {"r²SCAN": 0.153, "PBEsol": 0.153, "LAK": 0.153}, "added_as_percent_of_the_clean": {"r²SCAN": 54, "PBEsol": 54, "LAK": 53}, "agreement": "All 3 methods with a value have it raise the resistance, by 53% to 54%.", "in_r²SCAN": {"guest's_neighbours_within_1.25_times_its_shortest_bonds_A": {"Ru": [2.66, 2.66, 2.66, 2.76, 2.76, 2.8, 2.8, 2.8, 2.8, 2.93, 2.93, 2.93, 2.93]}, "widening_over_the_clean_boundary_A": 0.05, "grains'_slide_from_the_start_A": 0.0, "largest_change_in_a_distance_under_3.5_A_from_the_start_A": 0.01, "guest's_Bader_charge_e": 1.52}, "notes_on_the_results": {"doubts": ["In r²SCAN and PBEsol and LAK this cell or the clean one lacks the second, refined self-consistent run, so their difference is less sure."]}}, {"guests_per_nm2": 2.53, "guests'_spacing_along_their_rows_and_between_those_A": [6.3, 6.2], "doubts": ["Some of these results are doubtful; see the notes after them."], "results": {"r²SCAN": {"specific_resistance_fOhm_m2": 0.496, "conductance_per_fOhm_m2": 0.8997, "perfect_crystal's_ballistic_conductance_per_fOhm_m2": 1.63, "percent_of_channels_reflected": 44.6, "program's_estimate_of_the_k_sum's_error_in_the_conductance_percent": 0.7}, "PBEsol": {"specific_resistance_fOhm_m2": 0.495, "conductance_per_fOhm_m2": 0.8975, "perfect_crystal's_ballistic_conductance_per_fOhm_m2": 1.62, "percent_of_channels_reflected": 44.4, "program's_estimate_of_the_k_sum's_error_in_the_conductance_percent": 0.7}, "LAK": {"specific_resistance_fOhm_m2": 0.5, "conductance_per_fOhm_m2": 0.898, "perfect_crystal's_ballistic_conductance_per_fOhm_m2": 1.63, "percent_of_channels_reflected": 44.9, "program's_estimate_of_the_k_sum's_error_in_the_conductance_percent": 0.6}}, "clean_boundary's_specific_resistance_fOhm_m2": {"r²SCAN": 0.284, "PBEsol": 0.284, "LAK": 0.288}, "added_resistance_fOhm_m2": {"r²SCAN": 0.212, "PBEsol": 0.212, "LAK": 0.213}, "added_as_percent_of_the_clean": {"r²SCAN": 74, "PBEsol": 75, "LAK": 74}, "agreement": "All 3 methods with a value have it raise the resistance, by 74% to 75%.", "in_r²SCAN": {"guest's_neighbours_within_1.25_times_its_shortest_bonds_A": {"Ru": [2.65, 2.66, 2.66, 2.75, 2.75, 2.81, 2.81, 2.81, 2.81, 2.92, 2.92, 2.92, 2.92]}, "widening_over_the_clean_boundary_A": 0.08, "grains'_slide_from_the_start_A": 0.0, "largest_change_in_a_distance_under_3.5_A_from_the_start_A": 0.15, "guest's_Bader_charge_e": 1.51}, "notes_on_the_results": {"doubts": ["In r²SCAN and PBEsol and LAK this cell or the clean one lacks the second, refined self-consistent run, so their difference is less sure."]}}, {"guests_per_nm2": 7.6, "guests'_spacing_along_their_rows_and_between_those_A": [2.7, 4.9], "doubts": ["Some of these results are doubtful; see the notes after them."], "results": {"r²SCAN": {"specific_resistance_fOhm_m2": 0.963, "conductance_per_fOhm_m2": 0.6338, "perfect_crystal's_ballistic_conductance_per_fOhm_m2": 1.63, "percent_of_channels_reflected": 61.0, "program's_estimate_of_the_k_sum's_error_in_the_conductance_percent": 0.8}, "PBEsol": {"specific_resistance_fOhm_m2": 0.963, "conductance_per_fOhm_m2": 0.6323, "perfect_crystal's_ballistic_conductance_per_fOhm_m2": 1.62, "percent_of_channels_reflected": 60.9, "program's_estimate_of_the_k_sum's_error_in_the_conductance_percent": 0.8}, "LAK": {"specific_resistance_fOhm_m2": 0.97, "conductance_per_fOhm_m2": 0.6313, "perfect_crystal's_ballistic_conductance_per_fOhm_m2": 1.63, "percent_of_channels_reflected": 61.2, "program's_estimate_of_the_k_sum's_error_in_the_conductance_percent": 0.7}}, "clean_boundary's_specific_resistance_fOhm_m2": {"r²SCAN": 0.284, "PBEsol": 0.284, "LAK": 0.288}, "added_resistance_fOhm_m2": {"r²SCAN": 0.678, "PBEsol": 0.679, "LAK": 0.682}, "added_as_percent_of_the_clean": {"r²SCAN": 238, "PBEsol": 240, "LAK": 237}, "agreement": "All 3 methods with a value have it raise the resistance, by 237% to 240%.", "in_r²SCAN": {"guest's_neighbours_within_1.25_times_its_shortest_bonds_A": {"Ru": [2.57, 2.66, 2.67, 2.93, 2.93, 2.93, 2.93, 2.98, 2.98, 2.98, 2.98], "Sc": [2.7, 2.7]}, "widening_over_the_clean_boundary_A": 0.26, "grains'_slide_from_the_start_A": 0.01, "largest_change_in_a_distance_under_3.5_A_from_the_start_A": 0.16, "guest's_Bader_charge_e": 1.45}, "notes_on_the_results": {"doubts": ["In r²SCAN and PBEsol and LAK this cell or the clean one lacks the second, refined self-consistent run, so their difference is less sure."]}}], "the_boundary": {"about": "In r²SCAN, for the clean boundary in the periodic bicrystal. A bond joins atoms within 3.24 Å. An atom is disturbed if its neighbours lie, as a root mean square, over a tenth of the shortest bond from their places in either grain.", "lattice_constants_A": [2.704, 2.704, 4.262], "energy_J_m2": 0.591, "excess_volume_A3_per_A2": 0.06, "repeat's_area_A2": 13.2, "the_boundary's_plane_is": "a mirror", "disturbed_atoms_per_nm2": 15.2, "net_bonds_missing_per_nm2": 0.0, "shortest_distances_A": {"bicrystal": {"Ru–Ru": 2.53}, "bulk": {"Ru–Ru": 2.64}}}, "structure_at_7.6_guests_per_nm2": {"guest's_place_among_the_atoms_between_counted_from_0": 9, "repeat_in_the_plane_A": [[2.7041, 0.0, 0.0], [-1.352, 4.8633, 0.0]], "lower_crystal": {"fills_the_heights_below_A": 5.165, "vectors_A": [[-2.7041, 0.0, 0.0], [-1.3521, -4.8633, 0.0], [1.352, 1.1277, 2.0524]], "atoms_A": [["Ru", -2.031, 5.623, 6.362], ["Ru", -0.679, 4.131, 8.073]]}, "atoms_between_A": [["Ru", 0.673, 3.004, 6.017], ["Ru", 2.025, 0.762, 6.365], ["Ru", -0.679, 4.139, 8.074], ["Ru", 0.673, 1.893, 8.412], ["Ru", 2.025, 0.399, 10.129], ["Ru", -0.679, 3.0, 10.465], ["Ru", 0.673, 1.507, 12.171], ["Ru", 0.674, 4.175, 12.493], ["Ru", 0.675, 0.215, 14.563], ["Sc", -0.679, 2.512, 14.563], ["Ru", 0.674, 4.175, 16.634], ["Ru", 0.673, 1.506, 16.955], ["Ru", -0.679, 3.0, 18.661], ["Ru", 2.025, 0.399, 18.997], ["Ru", 0.673, 1.893, 20.715], ["Ru", -0.679, 4.139, 21.052], ["Ru", 2.025, 0.762, 22.762], ["Ru", 0.673, 3.004, 23.109]], "upper_crystal": {"fills_the_heights_above_A": 23.962, "vectors_A": [[2.7041, 0.0, 0.0], [1.3521, 4.8633, 0.0], [-1.352, -1.1277, 2.0524]], "atoms_A": [["Ru", -0.679, 4.131, 21.054], ["Ru", -2.031, 5.623, 22.764]]}}, "run_times": ["r²SCAN relaxation between two leads, in our DFT code, 2 runs (30 atoms): 27 to 115 s each on 16 vCPUs (AMD EPYC, Intel Xeon).", "r²SCAN relaxation of a bicrystal and its third vector, in our DFT code, 2 runs (84 to 140 atoms): 98 to 345 s each on 32 vCPUs (AMD EPYC, Intel Xeon).", "r²SCAN relaxation of a bicrystal and its third vector, in our DFT code, 2 runs (84 to 140 atoms): 11 to 19 s each on one H200.", "r²SCAN relaxation between two leads, in our DFT code, 2 runs (90 to 150 atoms): 108 to 235 s each on 32 vCPUs (AMD EPYC).", "r²SCAN transmission in our DFT code, 2 runs (138 to 230 atoms): 3,321 to 3,433 s each on 32 vCPUs (AMD EPYC, AMD EPYC 9755).", "PBEsol transmission in our DFT code, 2 runs (138 to 230 atoms): 4,348 to 5,761 s each on 32 vCPUs (AMD EPYC 9755, Intel Xeon).", "LAK transmission in our DFT code, in which at least one calculation stopped for want of memory (230 atoms): 1,079 s on 32 vCPUs (AMD EPYC 9755).", "LAK transmission in our DFT code (230 atoms): 286 s on one H100.", "r²SCAN transmission in our DFT code, 2 runs (46 atoms): 617 to 1,663 s each on 16 vCPUs (Intel Xeon).", "PBEsol transmission in our DFT code, 2 runs (46 atoms): 540 to 1,843 s each on 16 vCPUs (AMD EPYC, Intel Xeon).", "LAK transmission in our DFT code, 2 runs (46 atoms): 641 to 1,149 s each on 16 vCPUs (AMD EPYC, Intel Xeon).", "LAK transmission in our DFT code (138 atoms): 2,525 s on 32 vCPUs (Intel Xeon).", "r²SCAN relaxation of a bicrystal and its third vector, in our DFT code, 2 runs (28 atoms): 25 to 116 s each on 16 vCPUs (AMD EPYC, Intel Xeon)."]}